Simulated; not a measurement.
{"formula": "LiNbO3", "space_group": "R3c", "property": "point defect", "of": {"defect": "As on Nb's site"}, "method": {"name": "HSE06 supercell at one k-point, with the atoms relaxed from where r²SCAN left them after a search in PBEsol, and corrected for its size, with r²SCAN's changes of energy in a larger supercell of 190 atoms", "program": "VASP 6.6.1, with our DFT code for the band gap and the permittivities, and pydefect 0.10.1 for the correction", "known_error": "This sort of defect wasn't checked systematically, but donors' levels deeper than 0.1 eV were 0.3 eV from measured ones on average, and anion vacancies' 0.5 eV; it binds localised holes less deeply than our study in r²SCAN, by up to 2 eV in the widest gaps; those tests had no larger supercell and no relaxation in the hybrid. This method failed a later check on impurities of many sorts, though it would have passed without the cases in Ge. It missed 11 of 52 measured levels, and we allowed at most a fifth. With each missed one put at a band edge, it was off by 17% of the gap on average, and a guess of mid-gap by 24%. That leaves out 54 more, which it hadn't settled or hadn't been run for. Of the 33 in hosts other than Ge it missed 2, and was off by 9%, against that guess's 24%."}, "notes": ["Charges from +4 to −2 were calculated, in a supercell of 80 atoms whose images lie 10.3 Å apart. There, at one mean-value k-point, away from Γ, VASP relaxed 43 defect structures with PBEsol, and then, with r²SCAN, the best at each charge that the defect held. A relaxation stops, often at its first step in the second functional, once it is predicted to gain under 4 meV more in the first or 8 meV in the second, and that gain is counted. One that runs out of steps may have up to 50 meV left. The size correction (after Kumagai and Oba) uses a static permittivity of 24 to 39 by axis.", "An electron that might trap itself beside it wasn't sought. This As has no valence electron left to give once the defect's charge is 0, so at +4 the further holes are on the host's atoms. Only the nearest neighbours are listed, so longer bonds may be left out.", "The remaining notes are on the crystal's structure and ground state.", "In a wide-gap oxide of Ti, V, Nb, Ta, Mo or W, the gap in r²SCAN is typically 0 to 15% below the measured edge of absorption, by our tests."], "caution": "Some of these results are doubtful; see the notes after them.", "structure": {"cell": {"a": 5.137, "c": 13.885}, "sites": [["Li", "6a", 0, 0, 0], ["Nb", "6a", 0, 0, 0.2178], ["O", "18b", 0.0448, 0.3436, 0.2808]], "relaxed_in": "r²SCAN", "starting_structure": "a measured one from the Crystallography Open Database"}, "values": {"host_band_gap_eV": 5.12, "stable_charges": [4, 0, -2], "transition_levels": [{"charges": "+4/0", "above_valence_band_eV": 1.34, "below_conduction_band_eV": 3.79}, {"charges": "0/-2", "above_valence_band_eV": 3.7, "below_conduction_band_eV": 1.42}]}, "ground_state": {"method": "r²SCAN", "program": "our DFT code", "energy_above_hull_meV_per_atom": 0, "magnetic_order": "none"}, "notes_on_the_results": {"notes": ["VASP then relaxed the perfect cell and eight of the defect's structures in HSE06, on the same lattice. The perfect cell's atoms moved by up to 0.03 Å, which gained 0.18 eV, and the defect's structures were given the same moves beforehand. The valence-band top is the perfect cell's highest level, moved by r²SCAN's step from its k-point to the true top. The gap of 5.12 eV is HSE06's by our DFT code on r²SCAN's structure, plus the 0.09 eV by which relaxing widened it at the cell's k-point.", "With r²SCAN, VASP also relaxed the states that are stable or nearly so in a larger supercell, of 190 atoms whose images lie 13.7 Å apart, and corrected them likewise. That changed their energies by +0.03 eV at +4, +0.03 eV at +3, +0.01 eV at +2, −0.01 eV at +1, −0.03 eV at 0, −0.02 eV at −1 and −0.01 eV at −2. HSE06 wasn't run in that cell, and its energies at those charges are given the same changes.", "As the Fermi level rises through the gap, the defect's charge goes from +4 to 0, then −2. (+4/0) lies 1.34 eV above the valence-band top and 3.79 eV below the conduction-band bottom. It takes more than one electron at once (negative U), and there the charge +3 lies 0.31 eV higher, +2 lies 0.24 eV higher and +1 lies 0.35 eV higher. (0/−2) lies 3.70 eV above the valence-band top and 1.42 eV below the conduction-band bottom. It takes more than one electron at once (negative U), and there the charge −1 lies 0.38 eV higher.", "Counting from the valence-band top, the study from r²SCAN's energies, in HSE06's gap of 5.03 eV on r²SCAN's structure, has (+4/+1) at 1.14 eV; (+1/0) at 1.22 eV; (0/−2) at 3.70 eV. That study's energy at a charge of +1 isn't plain r²SCAN's, whose self-interaction tends to spread a carrier. The trapped hole's energy is taken from its orbital, as calculated in the same structure without that carrier.", "At a charge of 0, it has 6 O at 1.78 to 1.96 Å, where Nb had 6 O at 1.86 to 2.14 Å. At a charge of −2, it has 3 O at 1.84 Å, where Nb had 6 O at 1.86 to 2.14 Å (of which 3 O are now 2.47 Å away). At a charge of +4, it has 4 O at 1.67 to 1.79 Å, where Nb had 6 O at 1.86 to 2.14 Å (of which 2 O are now 2.54 to 2.70 Å away), and lies 1.0 Å off the site, and one O atom has moved 1.7 Å off its site, and two O have formed a bond of 1.42 Å.", "At a charge of +2 it can rearrange, but the best such structure that was found misses being stable by 0.24 eV where it comes nearest: it has 6 O at 1.71 to 2.17 Å, where Nb had 6 O at 1.86 to 2.14 Å, and lies 0.4 Å off the site, and one O atom has moved 1.0 Å off its site, and two O have formed a bond of 1.48 Å.", "The defect's own relaxation in HSE06 gained 0.06 eV at +4, 0.03 eV at +3, 0.06 eV at +2, 0.06 eV at +1, 0.01 eV at 0, 0.05 eV at −1 and 0.04 eV at −2. With self-interaction taken out, the study in r²SCAN traps a hole 1.22 eV from the valence-band top, at a charge of +1. Methods can differ by half an eV or more on such a carrier, even on one structure.", "The following capture's numbers are only for information, and aren't settled, since one of its two states isn't counted as stable. At a charge of −2 the defect can capture a hole from the valence-band top, which frees 3.32 eV. The atoms then move, by 2.0 amu^½ Å in mass-weighted distance, and give 1.08 eV to phonons, so the emission peaks at 2.24 eV. Of that relaxation, 0.32 eV is the correction for the cell's size, mostly for the ions' polarisation beyond it. The motion and its forces are only those within the cell. By the forces that set off that motion, the phonons' mean energy is 82 meV, and so the Huang–Rhys factor is 13. That makes the band 0.70 eV wide at half its height in the cold, and 0.73 eV at 300 K. The two states' parabolas cross 1.2 eV up, which is the classical barrier to capture without light. Any error in HSE06's gap passes into these energies. This capture is at the level (−1/−2), 3.32 eV above the valence-band top and 1.80 eV below the conduction-band bottom. That isn't among the levels above, since the state at a charge of −1 misses being stable by 0.38 eV where it comes nearest. In that state, with one unpaired electron and 32% of the atoms' spin on one As, it has 6 O at 1.79 to 2.28 Å, where Nb had 6 O at 1.86 to 2.14 Å.", "In the study in r²SCAN, but for the move of the valence-band top to HSE06's, the last hole at a charge of +4 is bound hardly more deeply, if at all, than one that traps itself in the perfect crystal, which gains 0.73 eV with its self-interaction avoided. So it may belong or pass to the host, and that charge may not be stable. In such a compound of Nb, HSE06's gap may be too wide as well as too narrow, and the levels' depths err with it.", "The functionals r²SCAN, HSE06 and DD-RSH-CAM agree that this defect can turn positive (a donor level) or negative (an acceptor level), but not on its charges: in r²SCAN it is stable at a charge of +4, +1, 0 and −2; in HSE06 at +4, 0 and −2; in DD-RSH-CAM at +4, +2, 0 and −2. A level counts here however deep it is, and needn't dope the crystal. The one level that can be compared is (0/−2): r²SCAN, HSE06 and DD-RSH-CAM put it 74%, 72% and 72% of the way up their gaps, and differ by 2% of the gap. These results aren't independent: each hybrid starts from r²SCAN's structures and spins and tries no other charge, and r²SCAN takes HSE06's band edges."]}, "run_times": {"this_property": ["Our DFT code, r²SCAN single point (10 atoms, 108 k-points): 6 s on 4 vCPUs (AMD EPYC).", "Our DFT code, HSE06 single point with band energies (10 atoms, 4×4×4 k-mesh, bands at 5 k-points): 23 s on 16 vCPUs (AMD EPYC).", "Our DFT code, r²SCAN single point with band energies (10 atoms, 6×6×6 k-mesh, bands at 4 k-points): 8 s on 4 vCPUs (AMD EPYC).", "Our DFT code, r²SCAN DFPT Γ-point phonons, permittivity and Born charges with their ground state (10 atoms, 108 k-points, further k-points of its own for the field's response): 26 s on 4 vCPUs (AMD EPYC 9R45).", "pydefect, finite-size charge corrections, 68 runs: 2 to 4 s each on 4 vCPUs, summing to 2.8 min.", "Its runs, timed or not, include those on the perfect crystal, and the semilocal search for the defect's structures."]}}